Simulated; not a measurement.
{"formula": "Ba4Au3Ge20", "space_group": "Pm-3n", "property": "sound speeds, the Debye temperature, and rough estimates of the thermal conductivity", "method": {"name": "Christoffel's equation for sound, starting from the crystal as relaxed in optB86b-vdW", "program": "VASP 6.6.1", "in_general": "The elastic constants, from strained cells in the ground state's own method, give the speeds and the Debye temperature. Cahill's model gives the conductivity of a glass, and Slack's formula a rough one for the crystal, with no scattering calculated and the anharmonicity guessed from Poisson's ratio. In our test on 51 measured crystals, with r²SCAN's elastic constants, Slack's was typically off by a factor of 2.6, either way. The ground state's own program gives the stresses. Our own scripts fit the elastic constants to them, and apply the published formulas."}, "values": {"longitudinal_sound_speed_of_a_polycrystal_in_km/s": null, "shear_sound_speed_of_a_polycrystal_in_km/s": null, "Debye_mean_of_the_sound_speeds_in_km/s": null, "highest_sound_speed_in_any_direction_in_km/s": null, "lowest_sound_speed_in_any_direction_in_km/s": null, "acoustic_impedance_of_a_polycrystal_in_MRayl": null, "Debye_temperature_from_the_elastic_constants_in_K": null, "least_lattice_thermal_conductivity_at_300_K_by_Cahill's_model_in_W/(m_K)": null, "lattice_thermal_conductivity_at_300_K_by_Slack's_formula_in_W/(m_K)": null}, "structure": {"cell": {"a": 10.875}, "sites": [["Ba", "2a", 0, 0, 0], ["Ba", "6c", 0.25, 0, 0.5], ["Au", "6d", 0.25, 0.5, 0], ["Ge", "16i", 0.1831, 0.1831, 0.1831], ["Ge", "24k", 0, 0.1166, 0.3092]], "relaxed_in": "optB86b-vdW", "starting_structure": "a calculated one from the Materials Project"}, "notes_on_the_results": {"notes": ["Sound, from the elastic constants by VASP's optB86b-vdW: not settled, since a strained cell's calculation failed."]}, "run_times": {"this_calculation": ["The learned potential PET-OMat, finite-difference Hessian to precondition DFT's relaxation (54 atoms): 18 s on 4 vCPUs (AMD EPYC).", "VASP, optB86b-vdW relaxation in a fixed cell for the elastic constants, unfinished (54 atoms, 6×6×6 k-mesh): 10 h on 32 vCPUs (AMD EPYC).", "Together these used 320 vCPU-hours."]}}